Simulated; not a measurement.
{"formula": "La3Rh2PdSn3", "space_group": "P-62m", "property": "orbital make-up of the electronic states", "method": {"name": "r²SCAN, with Löwdin's projections of the states", "program": "our DFT code", "known_error": "In our tests on 61 crystals, our DFT code and VASP agreed within 0.05 eV on a centre and 1 point on a share nine times in ten, but another choice of orbitals often changes a share by 10 to 60% of itself, and typically moves a centre by 0.1 eV, or by 0.3 for an early metal's d and 0.7 for a metal's p."}, "notes": ["Our DFT code projects the states on free atoms' orbitals, made orthogonal by Löwdin's method, and our own script averages over energy, so counts and shares are approximate.", "A shell's centre is the mean energy of the middle 80% of its filled states, over all its element's atoms, and its marks are the means around their 10% and 90% points. Its count includes its share of the bonds, so a formally empty shell has one too.", "Energies are from the Fermi level, and states are counted down to −12 eV, or −17 for La 5d, Sn 5s and Sn 5p. A shell may have gaps between its marks, so its centre is a mean and needn't be a level. Weight in a distant band can pull a mark far out, and the centre too.", "Densities of states are of both spins, and are converged to about 5%, except beside narrow peaks and in dips. Those at the Fermi level are averaged over about 0.1 eV, so beside a steep edge they take in its tail.", "The rest of the states lies in shells that aren't named, such as most elements' outer s, or in no orbital, as between the atoms. Most metals' empty p shells aren't projected on, so their neighbours' counts and shares take in part of that weight.", "The d shell of La is wide enough to take in part of the neighbours' states, so its weight in the filled states and at the Fermi level can be too high.", "The f shell of La is empty in the free atom, so its count is mixed in from other states, and its weight in the filled states and at the Fermi level depends much on the projection.", "These states are calculated without spin–orbit coupling, which would split Sn 5p."], "structure": {"cell": {"a": 7.576, "c": 4.218}, "sites": [["La", "3f", 0.4192, 0, 0], ["Rh", "2d", "1/3", "2/3", 0.5], ["Pd", "1a", 0, 0, 0], ["Sn", "3g", 0.751, 0, 0.5]], "relaxed_in": "r²SCAN", "starting_structure": "a calculated one from the Open Quantum Materials Database"}, "values": {"filled_shells": {"La 5d": {"electrons_per_atom": 2.2, "centre_eV": -2.29, "lower_mark_eV": -6.0, "upper_mark_eV": -0.4}, "La 4f": {"electrons_per_atom": 0.2, "centre_eV": -1.57, "lower_mark_eV": -3.5, "upper_mark_eV": -0.2}, "Rh 4d": {"electrons_per_atom": 8.4, "centre_eV": -2.11, "lower_mark_eV": -3.0, "upper_mark_eV": -1.0}, "Pd 4d": {"electrons_per_atom": 9.2, "centre_eV": -3.45, "lower_mark_eV": -4.5, "upper_mark_eV": -2.2}, "Sn 5s": {"electrons_per_atom": 1.3, "centre_eV": -7.46, "lower_mark_eV": -9.1, "upper_mark_eV": -3.6}, "Sn 5p": {"electrons_per_atom": 2.7, "centre_eV": -2.53, "lower_mark_eV": -5.4, "upper_mark_eV": -0.4}}, "states_at_the_fermi_level_per_eV_per_atom": 0.49, "mean_states_per_eV_per_atom_in_ranges_from_the_fermi_level": {"−1.5 to 0 eV": 0.7, "−0.3 to 0 eV": 0.66, "0 to 0.3 eV": 0.38, "0 to 1.5 eV": 0.47}, "shares_at_the_fermi_level_percent": {"La 5d": 37, "Sn 5p": 26, "Rh 4d": 19, "La 4f": 5, "Pd 4d": 3, "Sn 5s": 1, "the rest": 9}, "states_at_the_fermi_level_per_eV_per_atom_of_its_element": {"La 5d": 0.54, "La 4f": 0.073, "Rh 4d": 0.43, "Pd 4d": 0.12, "Sn 5s": 0.019, "Sn 5p": 0.38}}, "ground_state": {"method": "r²SCAN", "program": "our DFT code", "energy_above_hull_meV_per_atom": 20, "magnetic_order": "none"}, "notes_on_the_results": {"notes": ["Within 1.5 eV of the Fermi level the density of states, per eV and atom and averaged over about 0.1 eV, is highest (1.09) at the lower end of that range. Within 1.5 eV of the Fermi level it is lowest (0.24) at +0.50 eV."]}, "run_times": {"this_property": ["Our DFT code, r²SCAN single point with density of states (9 atoms, 324 k-points, 1,600-point k-mesh for the density of states): 27 s on 16 vCPUs (AMD EPYC)."]}}